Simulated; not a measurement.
{"formula": "Na3Ca3GaP4", "space_group": "P6_3mc", "property": "effective masses", "method": {"name": "r²SCAN without spin–orbit coupling or phonons, as the bare bands' conductivity masses, averaged over each edge's carriers at 300 K", "program": "The DFT code and BoltzTraP2 26.3.1", "known_error": "In our tests against HSE06 with spin–orbit coupling, r²SCAN's mean masses were 8% off for the electrons of 12 semiconductors and 13% off for the holes of nine, which were mostly too light."}, "notes": ["A carrier's mass is the harmonic mean over directions.", "The distance to the next band is the least at one k-point, among the states within 0.1 eV of the edge.", "The remaining notes are on the crystal's structure and ground state.", "The gap in r²SCAN is typically 20 to 30% too narrow, by our tests."], "structure": {"cell": {"a": 9.15, "c": 7.017}, "sites": [["Na", "6c", 0.1364, 0.8636, 0], ["Ca", "6c", 0.4757, 0.5243, 0.3272], ["Ga", "2b", "1/3", "2/3", 0.7064], ["P", "2b", "1/3", "2/3", 0.0551], ["P", "6c", 0.1913, 0.8087, 0.5998]], "relaxed_in": "r²SCAN", "starting_structure": "a measured one from the Crystallography Open Database"}, "values": {"electron_mass_mₑ": 0.4, "electron_masses_by_direction_mₑ": {"in the ab plane": 0.37, "along c": 0.46}, "electron_density_of_states_mass_mₑ": 0.37, "effective_density_of_conduction_states_at_300_K_per_cm3": 5.7e+18, "conduction_bottom_at": "Γ", "distance_to_the_next_conduction_band_eV": 0.77, "hole_mass_mₑ": 0.53, "hole_masses_by_direction_mₑ": {"in the ab plane": 1.2, "along c": 0.25}, "hole_density_of_states_mass_mₑ": 0.66, "effective_density_of_valence_states_at_300_K_per_cm3": 1.3e+19, "valence_top_at": "Γ", "distance_to_the_next_valence_band_eV": 0.22}, "ground_state": {"method": "r²SCAN", "program": "dft", "energy_above_hull_meV_per_atom": 0, "magnetic_order": "none"}, "run_times": {"this_property": ["r²SCAN single point with band energies, 6 runs (22 atoms, 36 k-points): from 15 s (bands at 20 k-points) to 69 s (bands at 320 k-points) on 16 vCPUs (AMD EPYC), summing to 3.6 min.", "BoltzTraP2, band interpolation and Boltzmann transport (22 atoms, 4 bands, 158 irreducible k-points): 8 s on 4 vCPUs (AMD EPYC).", "Together these used 58 vCPU-minutes."]}}